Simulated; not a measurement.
{"formula": "YPtSb", "space_group": "F-43m", "property": "surface energy and band edges", "of": {"face": "(3 1 1)", "terminations": ["Pt, with Sb at 0.50 Å beneath it as cut", "Y, with Sb at 0.99 Å beneath it as cut"]}, "method": {"name": "r²SCAN on a slab, with HSE06 for the band edges that are marked so", "program": "dft", "known_error": "In our tests on ten faces, ionisation energies were on average 0.4 eV off in HSE06 and 0.8 in r²SCAN, and up to 1.1 and 1.7 too low (MgO), and seven faces' affinities 0.3 and 0.4 eV off on average, and up to 0.9 and 1.2; the surface energy is untested."}, "notes": ["The band edges given are the crystal's own.", "The surface stress is rough: in our test on one face of a metal, it went from 0.8 to 1.9 N/m with the mesh and the thickness.", "The cut breaks 13.9 Y–Sb (3.29 Å), 8.3 Pt–Sb (2.85 Å) and 8.3 Y–Pt (2.85 Å) bonds per nm², for the two new faces together.", "The slab's two sides differ, so its energy and stress are their means, and any pair of numbers is in the order of the terminations.", "The slab is bare and stoichiometric. A learned potential (PET-OMat) chose its cut and starting positions, from which r²SCAN relaxed it, with its middle held. A reconstruction may have been missed.", "The remaining notes are on the crystal's structure and ground state.", "The ground state's two gaps alone don't show whether spin–orbit coupling has inverted the bands.", "With spin–orbit coupling a gap in r²SCAN is usually too narrow, unless the bands are inverted, so it needn't be nearer the real one than the gap without."], "caution": "Some of these results are doubtful; see the notes after them.", "structure": {"cell": {"a": 6.585}, "sites": [["Y", "4a", 0, 0, 0], ["Pt", "4c", 0.25, 0.25, 0.25], ["Sb", "4b", 0.5, 0.5, 0.5]], "relaxed_in": "r²SCAN", "starting_structure": "a measured one from the Crystallography Open Database", "slab": {"atoms": 33, "thickness_A": 21.8, "surface_cell": {"a": 4.66, "b": 8.06, "gamma": 106.8}}}, "values": {"mean_surface_energy_J_per_m2": 1.46, "ionisation_energy_eV": [4.47, 2.74], "electron_affinity_eV": [4.02, 2.28], "ionisation_energy_hse06_eV": [4.46, 2.87], "electron_affinity_hse06_eV": [3.67, 2.08], "work_function_eV": [4.53, 2.8], "mean_tensile_surface_stress_averaged_over_directions_N_per_m": 0.5, "outer_atoms_move_out_from_slab_middle_A": [{"Pt": -0.36}, {"Y": -0.3}]}, "ground_state": {"method": "r²SCAN", "program": "dft", "energy_above_hull_meV_per_atom": 0, "magnetic_order": "none"}, "notes_on_the_results": {"notes": ["The slab has no gap, because its faces have states of their own or charge passes between them. Moments or a larger reconstruction could open a gap and lower the energy.", "HSE06 was run on a mesh that is coarse for a slab with no gap, so its band edges are less sure.", "The values leave out spin–orbit coupling, which takes the crystal's gap from 0.46 to 0.25 eV, and can move both band edges. If it inverts the bands, the real face may have states that cross the gap.", "Another cut of this face gives 1.4 J/m², as the mean of its two sides.", "The remaining notes are on the crystal's structure and ground state.", "Without spin–orbit coupling, a narrow gap in r²SCAN of a compound of Sb, Te, Hg or Tl can be too wide as well as too narrow."]}, "run_times": {"this_property": ["The learned potential PET-OMat, first guess at the structure, which DFT may not use (3 atoms): 8 s on 4 vCPUs (AMD EPYC).", "The learned potential PET-OMat, screening and relaxations of candidate slabs, 4 runs (at most 128 atoms): from 22 s (1 face) to 65 s (8 faces) on 16 vCPUs (AMD EPYC), summing to 2.5 min.", "r²SCAN relaxation in a fixed cell, 13 runs (cell with vacuum): from 14 s (15 atoms, 25 k-points, 5 steps) to 2.2 min (66 atoms, 9 k-points, 4 steps) on 16 vCPUs (AMD EPYC), summing to 12 min.", "r²SCAN single point, 17 runs: from 24 s (48 atoms, 4 k-points, cell with vacuum) to 4.3 min (66 atoms, 42 k-points, cell with vacuum) on 16 vCPUs (AMD EPYC), summing to 24 min.", "r²SCAN single point, 16 runs: from 9 s (3 atoms, 441 k-points) to 90 s (3 atoms, 3,024 k-points) on 4 vCPUs (AMD EPYC), summing to 11 min.", "r²SCAN single point with band energies, 4 runs (cell with vacuum): from 47 s (21 atoms, 49 k-points, bands at 28 k-points) to 4.7 min (66 atoms, 16 k-points, bands at 17 k-points) on 16 vCPUs (AMD EPYC), summing to 8.9 min.", "r²SCAN single point with band energies, 2 runs (3 atoms, bands at 1 k-point): 4 s (7×7×7 k-mesh) and 6 s (6×6×6 k-mesh) on 4 vCPUs (AMD EPYC).", "HSE06 single point (3 atoms, 6×6×6 k-mesh): 8 s on 16 vCPUs (AMD EPYC).", "HSE06 single point, 4 runs (cell with vacuum): from 5.0 min (15 atoms, 16 k-points) to 50 min (30 atoms, 16 k-points) on 16 vCPUs (AMD EPYC), summing to 99 min.", "HSE06 single point (48 atoms, 4 k-points, cell with vacuum): 31 min on 32 vCPUs (AMD EPYC).", "Together these used 56 vCPU-hours.", "These runs were for 6 cuts of its faces together."]}}